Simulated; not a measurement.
{"property": "capture of carriers at a defect's level", "host": "monoclinic HfO₂", "formula": "HfO2", "space_group": "P2_1/c", "defect": "Cr on a site of Hf", "symbol": "Cr_Hf", "level": "(+2/+1)", "series": ["Capture at the levels of Cr_Hf in monoclinic HfO₂", "Capture at the (+2/+1) level of Cr_Hf in monoclinic HfO₂, alone and with a neighbouring defect", "Capture at the (+2/+1) level of defects on a site of Hf in monoclinic HfO₂", "Capture at the (+2/+1) level of Cr on a cation's site, in several hosts"], "method": "Every value is calculated by DFT, and not measured, in our plane-wave PAW DFT code. Each is under its method's name: the screened hybrid HSE06; DD-r²SCAN, which is r²SCAN with a share of 1/ε∞ = 0.22 of unscreened exact exchange; the middle-range hybrid HISS; or plain r²SCAN, whose gap is too narrow. The cell has 144 sites, on r²SCAN's lattice, with one mean-value k-point and smooth cutoffs centred on 510 eV (HSE06 and HISS) and 540 eV (DD-r²SCAN and r²SCAN). Each charge's start came from a search of many sites, shapes and spins in r²SCAN and HSE06. HSE06 relaxed those starts. To find two states that a downhill path joins, one charge's structure is then given the other charge and relaxed. Each method relaxed both states at those spins, and followed each along the line through the minima, with closed shells kept unpolarised. Lower electronic states were searched for at both minima's structures, and not at the other points. The points take a looser SCF tolerance than the default, which moved a test's energy by under 0.2 meV. Where the carrier leaves its orbital on the defect, the difference of the two curves is extended as a straight line. Levels have Kumagai and Oba's correction (Phys. Rev. B 89, 195205), and count from that method's own band edges. The ions beyond the cell are added, as a second vibration that a point charge displaces, to the relaxation energies, Huang–Rhys factors, light, barriers and cross-sections. Cross-sections follow Alkauskas, Yan and Van de Walle (Phys. Rev. B 90, 075202), on each method's anharmonic curves. All take HSE06's electron–phonon coupling with the bands within 26 meV of the edge, uncorrected for the cell's charge, and a point charge's Sommerfeld factor at HSE06's harmonic mean mass. That analysis is by our own code. There is no spin–orbit coupling, dispersion term, vibrational entropy or narrowing of the gap by vibrations.", "lab_check": {"result": "This kind missed most of the marks that were set before it was compared with measurements. Only its levels passed. The figures are HSE06's, mostly for Si, Ge and GaN, and no gate oxide or silicon nitride was checked.", "levels": "Passed in HSE06 and DD-r²SCAN, and missed in the other two. 55 of 57 were found, and missed by 0.13 eV on average (10% of the gap), and by up to 0.67. DD-r²SCAN's missed by 0.13, HISS's by 0.18 and r²SCAN's by 0.28. Differences within a host missed by 0.14 eV, which is 90% of their mean size, though those over 0.2 eV had the right sign in 93% of pairs. The only three in oxides (Ga₂O₃ and ZnO) were all about 0.4 eV too shallow (34 to 71% of their depth). HSE06's gaps of GaN and AlN are 8% too narrow, and the other hybrids' 5 to 16% too wide. Oxides' gaps may be further off.", "relaxation_energies": "Missed. 20 were too large by 0.17 eV on average (53% of the measured mean), as an offset and not a factor, and the other hybrids' were larger still. In GaN about 0.07 eV of that comes from how the measured ones are defined. Changes within a host were good to 28%, and those over 0.1 eV had the right sign in 96% of pairs. Ten phonon energies were 37% too low, largely as they leave out the ions beyond the cell.", "light": "Missed. All 16 energies were too low, by 0.45 eV on average (17%; DD-r²SCAN's missed by 12% and HISS's by 11%) and by up to 1.3 in ZnO, though changes over 0.2 eV within a host all had the right sign. Ten widths in GaN were within 11% on average, but their order was unreliable.", "cross_sections": "Missed badly. 30 of 44 got a value. The 16 that release under three times their relaxation energy were off by a median factor of 10, and by up to 10⁵. The other 14 were off by a median factor of about 6,000, and by up to 10¹⁰ or more, nearly all too low, as were all 7 at attractive centres.", "barriers": "Missed. The cross-sections' own had a value for only 11, which missed by 0.02 eV on average, or as much as their size. Of the 16 classical barriers on the curves, 8 were under 0.1 eV, and the rest were 0.12 to 2.3 eV. So a high barrier or a small cross-section here doesn't show that the real capture is slow."}, "known_error": "A random sample, of 69 levels of 25 defects, was repeated in HSE06 in a cell about twice as large, at one k-point. In gaps over 2 eV the levels moved by 0.3% of the gap on average, the relaxation energies by 1.5% of their mean and the barriers by 5% of theirs. In narrower gaps those were 1.3%, 7% and 27%, the last mostly in a few cases. Cross-sections typically moved under twofold, but at worst by over 10⁵ (in Ge). By the later, fuller set of those repeats, about one in nine distances between the minima, and one in seven Huang–Rhys factors, moved by 10% or more. Searching 26 crossings in all coordinates changed their barriers by about 20% of their mean, and lowered 5 by over 0.1 eV. In a small cell, VASP's HSE06 repeated 172 sums of the two relaxation energies to 0.3% of their mean in the wider gaps, and to 0.5% in the narrower. In one more it ended in another electronic state, and was 55% higher. A barrier that rests on an extended curve is rough. Searching 47 defects again, with three times the random moves, found a state that was over 0.1 eV lower at 5 of their 154 stable charges (3%), all in oxides.", "definitions": "Q is the mass-weighted distance along the straight line from the higher charge's minimum (x = 0) to the lower's (x = 1). A charge's relaxation energy is its energy at the other's structure above its own minimum. Its phonon energy is from the cell's curvature along Q about that minimum, and its Huang–Rhys factor counts the phonons in its relaxation. A barrier on the curves is the least classical energy at which the two states meet, with the carrier at its band's edge. Tunnelling or a crossing off the line can make a real activation energy far lower, and a repulsive centre's field adds to it. Marcus's is (released − λ)²/4λ, for the mean relaxation energy λ, where the two are within twofold. A capture is inverted if it releases more than the final charge's relaxation energy. Light's energies are vertical ones, between the level and that band's edge. They're given where they lie in the gap and both charges keep the carrier on the defect, and don't show that it glows. A width is at half height, for a Gaussian. It takes one vibration along the line for all those in the cell, and so is narrower than they would give wherever soft and stiff ones both take part. A cross-section is for direct capture by many phonons alone, into one final structure, and is the coefficient over √(3kT/m), with the density-of-states mass. It leaves out capture through excited or hydrogen-like states, other vibrations, Auger capture and light, so a real one can be far larger. The carrier is taken to be in its band, though many oxides trap holes by themselves. A host's atom between the sites, with an empty site beside it, has sometimes just swung aside by about 1 Å, with its bonds whole. A small v is a vacancy.", "notes_with_values_in_HSE06_unless_they_name_another_method": ["In this host HSE06 traps a hole with no defect, about 0.11 eV from its band's edge. So a defect binds one only by as much as its level is deeper than that.", "Some of these results are doubtful; see the notes after them."], "band_gap_eV": {"HSE06": 5.72, "DD-r²SCAN": 6.58, "HISS": 6.58, "r²SCAN": 4.59}, "level_above_valence_band_eV": {"HSE06": 0.34, "DD-r²SCAN": 0.82, "HISS": 0.83, "r²SCAN": -0.24}, "distance_between_the_minima_u½Å": {"HSE06": 3.56, "DD-r²SCAN": 3.75, "HISS": 3.84, "r²SCAN": 2.55}, "longest_move_of_an_atom_Å": {"HSE06": 0.26, "DD-r²SCAN": 0.26, "HISS": 0.27, "r²SCAN": 0.15}, "part_of_each_relaxation_energy_from_ions_beyond_the_cell_eV": 0.28, "states": [{"charge": 2, "net_spin_μB": 2, "structure_in_HSE06": "One Cr lies 0.35 Å from a 7-fold site of Hf, with 6 O at 1.64 to 2.18 Å. Of the host's other atoms, these have drawn apart: Hf–O from 2.05 to 2.80 Å.", "relaxation_is_a_rough_one_from_an_extended_curve_in": "HSE06, DD-r²SCAN and r²SCAN", "relaxation_energy_eV": {"HSE06": 1.01, "DD-r²SCAN": 1.19, "HISS": 1.31, "r²SCAN": 0.71}, "phonon_energy_meV": {"HSE06": 24, "DD-r²SCAN": 24, "HISS": 25, "r²SCAN": 22}, "Huang_Rhys_factor": {"HSE06": 34.0, "DD-r²SCAN": 41.0, "HISS": 44.0, "r²SCAN": 23.0}}, {"charge": 1, "net_spin_μB": 1, "structure_in_HSE06": "One Cr lies 0.30 Å from a 7-fold site of Hf, with 6 O at 1.62 to 2.22 Å.", "relaxation_is_a_rough_one_from_an_extended_curve_in": "DD-r²SCAN and HISS", "relaxation_energy_eV": {"HSE06": 1.15, "HISS": 1.36, "r²SCAN": 0.89}, "phonon_energy_meV": {"HSE06": 26, "DD-r²SCAN": 26, "HISS": 26, "r²SCAN": 29}, "Huang_Rhys_factor": {"HSE06": 37.0, "DD-r²SCAN": 39.0, "HISS": 44.0, "r²SCAN": 24.0}}], "electron_capture": {"reaction": "Cr_Hf(+2) + e⁻ → Cr_Hf(+1)", "centre": "attractive", "energy_released_eV": {"HSE06": 5.38, "DD-r²SCAN": 5.76, "HISS": 5.75, "r²SCAN": 4.83}, "barrier_rests_on_an_extended_curve_in": "HSE06, DD-r²SCAN, HISS and r²SCAN", "barrier_on_the_curves_eV": {"HSE06": "over 2.5", "DD-r²SCAN": "over 2.5", "HISS": "over 2.5", "r²SCAN": "over 2.5"}, "Marcus's_barrier_eV": {"HSE06": "over 2.5", "DD-r²SCAN": "over 2.5", "HISS": "over 2.5", "r²SCAN": "over 2.5"}, "emitted_light_eV": {"HSE06": 4.22, "r²SCAN": 3.93}, "its_width_at_0_K_eV": {"r²SCAN": 0.48}, "doubts_on_the_cross_section": "In HSE06 the capture releases over three times its relaxation energy, where one vibration gives far too little, and other routes usually take over. The coupling along the line is very weak, as it is where symmetry forbids it, so other vibrations, or a band just past the edge, may carry the capture. The coupling was taken at a minimum beyond the stretch over which the curves follow one orbital, so it may be another orbital's. An attractive centre often captures much faster through its hydrogen-like states.", "direct_multiphonon_cross_section_at_300_K_cm²": {"HSE06": "under 1e-24", "DD-r²SCAN": "under 1e-24", "HISS": "under 1e-24", "r²SCAN": "under 1e-24"}, "in_HSE06": {"coupling_eV_per_u½Å": 0.0036, "coupling_taken_at": "Cr_Hf(+2)", "Sommerfeld_factor_at_300_K": 21.0}}, "hole_capture": {"reaction": "Cr_Hf(+1) + h⁺ → Cr_Hf(+2)", "centre": "repulsive", "energy_released_eV": {"HSE06": 0.34, "DD-r²SCAN": 0.82, "HISS": 0.83, "r²SCAN": -0.24}, "barrier_rests_on_an_extended_curve_in": "DD-r²SCAN and r²SCAN", "barrier_on_the_curves_eV": {"DD-r²SCAN": 0.03, "HISS": 0.05}, "Marcus's_barrier_eV": {"HSE06": 0.13, "DD-r²SCAN": 0.03, "HISS": 0.05, "r²SCAN": 0.34}, "absorbed_light_that_frees_the_carrier_eV": {"HSE06": 1.5, "r²SCAN": 0.65}, "doubts_on_the_cross_section": "The coupling was taken at a minimum beyond the stretch over which the curves follow one orbital, so it may be another orbital's.", "direct_multiphonon_cross_section_at_300_K_cm²": {"HSE06": 8.7e-20, "DD-r²SCAN": 4.6e-18, "HISS": 2.2e-18, "r²SCAN": 8.3e-24}, "its_range_among_the_hybrids_in_decades": 1.7, "in_HSE06": {"coupling_eV_per_u½Å": 0.015, "coupling_taken_at": "Cr_Hf(+2)", "Sommerfeld_factor_at_300_K": 0.0014, "coefficient_at_300_K_cm³_per_s": 5.7e-13, "cross_section_cm²": {"150 K": 1e-21, "450 K": 6.7e-19}, "its_activation_energy_near_300_K_eV": 0.15}}, "agreement_between_methods": {"the_level_lies": {"in the gap's lower half": "HSE06, DD-r²SCAN and HISS", "outside the gap": "r²SCAN"}, "the_lower_barrier_on_the_curves_is": {"the hole's": "HSE06, DD-r²SCAN, HISS and r²SCAN"}, "the_electron's_capture_is": {"inverted": "HSE06, DD-r²SCAN, HISS and r²SCAN"}, "the_hole's_capture_is": {"not inverted": "HSE06, DD-r²SCAN, HISS and r²SCAN"}, "range_of_λ_among_the_hybrids_as_percent_of_its_mean": 21}, "atoms_in_HSE06": {"orbital_that_takes_the_carrier": "By Löwdin's projections at x = 0.5 and one k-point, which can make like atoms differ, it has 61% on O7 (mostly p), 10% on O8 (mostly p) and 6% on O6 (mostly p), and 4% on the half of the atoms that is furthest from the defect.", "bonds_and_near_distances_that_change_most_Å_from_+2_to_+1": ["Hf3–O1 2.804 → 2.526", "O4–Cr1 2.018 → 2.217", "Hf1–O7 2.201 → 2.044", "O6–Cr1 2.176 → 2.070", "Hf1–O1 2.307 → 2.402", "Hf2–O7 2.143 → 2.053"], "columns": "atom | place at x = 0, in Å from the defect's middle | move to x = 1, in Å | moments at x = 0 and 1, in μB | Bader charges likewise", "nearest_atoms": ["Cr1 | 0.00 0.00 0.00 | 0.04 0.06 -0.08 | 1.10 1.13 | 2.26 2.26", "O1 | 0.54 1.19 -1.00 | 0.23 0.07 0.09 | -0.08 -0.14 | -0.94 -0.94", "O2 | 1.43 -1.02 0.07 | -0.01 -0.02 0.01 | 0.03 0.02 | -1.14 -1.15", "O3 | 0.56 0.67 1.57 | -0.01 -0.03 0.01 | 0.00 -0.01 | -1.16 -1.18", "O4 | -1.16 -1.39 0.90 | -0.06 -0.06 0.06 | -0.01 0.00 | -1.34 -1.36", "O5 | -1.65 1.16 0.61 | 0.05 -0.04 -0.03 | 0.02 0.00 | -1.34 -1.34", "O6 | -0.84 -1.17 -1.64 | 0.06 0.01 0.09 | 0.05 0.00 | -1.33 -1.32", "O7 | -1.55 1.32 -2.15 | 0.11 0.03 -0.01 | 0.73 0.00 | -0.86 -1.35", "Hf1 | 0.23 2.30 -3.00 | -0.05 -0.02 0.00 | 0.00 0.00 | 2.78 2.76", "Hf2 | -1.97 -0.39 -3.38 | 0.03 0.11 0.07 | 0.00 0.00 | 2.76 2.77", "Hf3 | 2.85 2.74 -0.70 | -0.04 -0.02 -0.01 | 0.00 0.00 | 2.75 2.75", "O8 | -3.10 3.31 -2.61 | -0.09 0.11 0.02 | 0.09 0.00 | -1.31 -1.35"]}, "curves_in_HSE06": {"columns": "x | Q in u½Å | the cell's energy in eV above its own minimum, of Cr_Hf(+2) | of Cr_Hf(+1). Brackets mark a point that the curve leaves out, as one charge's electrons are changing their state there or before it, and a dash one that wasn't obtained.", "points": ["-1.60 | -5.69 | 2.616 | (4.465)", "-1.20 | -4.27 | 1.415 | (3.071)", "-0.81 | -2.87 | 0.615 | (2.107)", "-0.41 | -1.46 | 0.154 | (1.453)", "0.00 | 0.00 | 0.000 | (0.871)", "0.25 | 0.89 | 0.053 | 0.524", "0.50 | 1.78 | 0.203 | 0.240", "0.75 | 2.67 | 0.428 | 0.062", "1.00 | 3.56 | (0.536) | 0.000", "1.38 | 4.91 | (0.681) | 0.154", "1.74 | 6.20 | (1.125) | 0.620", "2.09 | 7.45 | (1.900) | 1.422", "2.45 | 8.71 | (3.072) | 2.624"]}, "host_crystal": {"primitive_cell_Å": ["5.1136 0.0000 -0.0068", "0.0000 5.1816 0.0000", "-0.8647 0.0000 5.2237"], "supercell_matrix": [[-1, 2, -1], [1, 2, 1], [2, -1, -1]], "nearest_image_Å": 12.4, "means_over_directions_in_r²SCAN": {"optical_permittivity": 4.55, "static_permittivity": 17.6, "mean_longitudinal_optical_phonon_meV": 83}, "masses_of_one_band_and_valley_in_HSE06": {"electron": {"density_of_states": 1.6, "harmonic_mean": 1.3}, "hole": {"density_of_states": 3.1, "harmonic_mean": 2.7}}}, "notes_on_the_results": {"notes_with_values_in_HSE06_unless_they_name_another_method": ["The search for starts, in HSE06 or r²SCAN, met a state a little under its own lowest Cr_Hf(+2), at this charge or another, in which the host had rearranged further or another defect had formed. That state wasn't taken as a start.", "In r²SCAN the search's lowest Cr_Hf(+2) had a net spin of 0 μB, but that method's values here are at HSE06's spin.", "In HSE06, DD-r²SCAN, HISS and r²SCAN Cr_Hf(+1) changes its electronic state on the way to the conduction band, probably as its remaining hole hops to the carrier's atom. Its curve is extended from before that change.", "In r²SCAN the level lies outside the gap, so one of the two charges would give up its carrier to a band.", "With no defect, this host traps two holes in HSE06 as an O–O bond, and this level is little deeper than that, if at all. "]}, "run_times": ["HSE06 relaxation and search for lower electronic states in our DFT code, 3 runs (144 atoms): 34 to 54 s each on one H200.", "HSE06 in our DFT code: both charges' relaxations, the points of both curves, and the searches for lower electronic states (144 atoms): 386 s on one H200.", "HSE06 relaxation of the perfect supercell, and band edges in the primitive cell, in our DFT code (144 atoms): 19 s on one H200.", "HSE06 electron–phonon couplings with the band edges in our DFT code (144 atoms): 113 s on one H200.", "DD-r²SCAN in our DFT code: both charges' relaxations, the points of both curves, and the searches for lower electronic states (144 atoms): 508 s on one H200.", "DD-r²SCAN relaxation of the perfect supercell, and band edges in the primitive cell, in our DFT code (144 atoms): 17 s on one H200.", "HISS in our DFT code: both charges' relaxations, the points of both curves, and the searches for lower electronic states (144 atoms): 451 s on one H100.", "HISS relaxation of the perfect supercell, and band edges in the primitive cell, in our DFT code (144 atoms): 49 s on one H200.", "r²SCAN in our DFT code: both charges' relaxations, the points of both curves, and the searches for lower electronic states (144 atoms): 1,595 s on 32 vCPUs (AMD EPYC).", "r²SCAN relaxation of the perfect supercell, and band edges in the primitive cell, in our DFT code (144 atoms): 20 s on 32 vCPUs (AMD EPYC)."]}